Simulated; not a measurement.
{"film": "silicon-rich hydrogenated amorphous silicon nitride (SiN:H) with 13% H", "guest": "Bi", "method": "Plane-wave PAW DFT in our DFT code, at Γ, in fixed periodic cells with one added atom of the guest. Many starts were proposed by a learned potential, and r²SCAN found every structure here, with a cutoff of 330 eV, coarse grids and a held total spin. Energies are single points at those structures, with a free spin and the program's search for lower electronic states, in r²SCAN, r²SCAN+rVV10 and PBEsol at 570 eV, and in HSE06 and DD-PBE0 at 510 eV. (The cutoffs are smooth, and the program's warnings quote their upper ends, 10% higher.) Another method may prefer another site, spin or path than r²SCAN's. DD-PBE0 is PBE0 with 1/ε∞ of exact exchange, here 0.25. A full shell with a wide gap was tested for a magnetic state only in r²SCAN. There is no spin–orbit coupling, and no thermal or zero-point term. A cell's highest filled and lowest empty Kohn–Sham levels are given where they lie at the guest, shifted for its images, which can put them outside the gap.", "cells": "The film is modelled by 5 periodic cells, with no surface, which were chosen from 12 for a low energy and a wide gap. Each was built from chosen groups, with no dangling bond, by Wooten, Winer and Weaire's bond switching on our own rough springs, at a chosen 2.6 g/cm³, so its chemistry is assumed, and a deposited film has more defects. The learned potential PET-MAD-S 1.6 then relaxed each, with or without a brief anneal, and kept whichever of 50 or more local disturbances lowered it, and r²SCAN+rVV10 relaxed it to zero stress. This record uses 2 of them.", "check_against_measurements": "We found no measured energy of solution or charge level to check these against. Ten ions' bonds in silica, two silicate glasses and As₂Se₃ were a mean of 3.7% from those in X-ray absorption, and mostly too long, which missed our mark of 3%. The measured ions have compensating charges nearby, which these lack, and six are in a glass of another composition.", "known_errors": "Cells scatter by a median 0.14 eV, and in 10 trials another seed's first search moved the stablest energy by a mean of 0.15 eV (each about 6% of a typical one), and at worst by 0.65 eV. In cells four times as large, 9 energies at charge +1 moved by a mean of 0.02 eV (about 1%), 16 at +2 by 0.10 eV (2%), and 10 at higher charges by 0.25 eV (5%), and at worst by 0.53 eV. About a tenth of charged sites have a potential that is centred away from the guest, and can be further off. VASP's r²SCAN, at the same structures, differed from 21 energies of solution by a mean of 0.04 eV (1.5%). A search twice as hard found a site over 0.1 eV lower for 16 of 81 charges, and ended that much higher for 3. Real films have rarer and deeper sites, and other defects, than a few small cells do, and their density may differ.", "film_alone": {"atoms_in_a_cell": {"Si": 52, "N": 56, "H": 16}, "density_g_per_cm3": 2.63, "r²SCAN_permittivity_at_Γ_as_a_median_of_three_cells": {"static": 7.06, "optical": 4.07}, "gap_at_Γ_eV": {"r²SCAN": 2.62, "r²SCAN+rVV10": 2.59, "PBEsol": 2.21, "HSE06": 3.29, "DD-PBE0": 4.03}, "flaws_summed_over_these_cells": {"Si with 3 bonds": 2}}, "definitions": "An energy of solution is that of moving one atom from its own crystal (rhombohedral Bi, relaxed in each semilocal method on a dense mesh), or from the vacuum, to the lowest site found in a cell. Any electrons go to or from the middle of that method's gap. A real contact sets another Fermi level, and each eV higher adds the charge × 1 eV, so a negative energy needn't mean that the metal dissolves. A charge is the whole cell's, and needn't be the guest's oxidation state. Its images are corrected by Kumagai and Oba's scheme. Charges from −1 to +4 were tried. A learned potential relaxed over 100 starts in a cell, in its voids and its bonds, and at each charge r²SCAN relaxed the lowest few and some others. The guest replaces no atom, so a slow reaction with the film could end lower. A charge has values only if r²SCAN leaves no loose electron, hole or spin in the film in at least half of the cells, though the film's own bonds may take up or give a pair of electrons. A level under 0 or over the gap lies in a band. Two of the film's atoms count as bonded up to 0.33 Å over their covalent radii's sum, unless both are Si, Ge, B or P and they share two or more N, O or C neighbours. A bond is listed as broken or made only if their distance also changes by over 0.5 Å, and a metal's contacts with metals, Si or Ge aren't listed.", "stablest_charge_at_mid-gap": {"r²SCAN": "+1", "r²SCAN+rVV10": "+1", "PBEsol": "+1", "HSE06": "+1", "DD-PBE0": "+1"}, "its_mean_energy_of_solution_eV": {"from_its_crystal": {"r²SCAN": 2.12, "r²SCAN+rVV10": 1.85, "PBEsol": 1.95}, "from_the_free_atom": {"r²SCAN": -0.16, "r²SCAN+rVV10": -0.69, "PBEsol": -0.95, "HSE06": -0.06, "DD-PBE0": -0.08}}, "references'_moments_μB": {"the_free_atom": 3.0}, "mean_charge_levels_over_the_valence_edge_eV": {"r²SCAN": {"+4/+3": -0.7, "+3/+1": -0.47, "+1/0": 1.43, "0/−1": 1.55}, "r²SCAN+rVV10": {"+4/+3": -0.7, "+3/+1": -0.46, "+1/0": 1.41, "0/−1": 1.54}, "PBEsol": {"+4/+3": -0.85, "+3/+1": -0.44, "+1/−1": 1.25}, "HSE06": {"+4/+3": -0.38, "+3/+1": -0.06, "+1/0": 1.86, "0/−1": 1.95}, "DD-PBE0": {"+4/+3": -0.02, "+3/+1": 0.3, "+1/0": 2.23, "0/−1": 2.32}}, "methods_agree_on": {"the_stablest_charge": true, "the_sign_from_its_crystal": true, "the_sign_from_the_free_atom": true}, "by_charge": {"−1": {"mean_from_its_crystal_eV": {"r²SCAN": 2.48, "r²SCAN+rVV10": 2.21, "PBEsol": 2.23}, "mean_from_the_free_atom_eV": {"r²SCAN": 0.2, "r²SCAN+rVV10": -0.33, "PBEsol": -0.67, "HSE06": 0.46, "DD-PBE0": 0.45}, "r²SCAN_lowest_sites": {"cell 1": {"from_its_crystal_eV": 2.2, "charge_correction_in_that_eV": 0.23, "film's_bonds_changed": {"broken": {"Si–H": 1}}, "neighbours_Å": "H 1.80, Si 2.63, Si 2.88", "cell's_moment_μB": 0, "highest_filled_level": {"over_the_film's_valence_edge_eV": 0.97, "share_on_the_guest": 0.39}, "atoms_within_3.6_Å_of_the_guest_xyz": "H -0.98 -0.83 1.26; Si -0.01 2.02 1.69; Si 2.66 -0.52 0.99; H -2.86 -0.59 -0.05; H 0.96 2.10 -2.03; N 3.03 0.83 -0.25; H -2.90 0.81 1.12; N 1.81 -0.73 2.66; N 1.57 2.75 1.45; H 0.78 0.53 -3.46; N -1.47 -2.21 -2.41"}, "cell 2": {"from_its_crystal_eV": 2.76, "charge_correction_in_that_eV": 0.22, "film's_bonds_changed": {"broken": {"Si–H": 2}, "made": {"Si–H": 1}}, "neighbours_Å": "H 1.76, Si 2.63, Si 2.64", "cell's_moment_μB": 0, "highest_filled_level": {"over_the_film's_valence_edge_eV": 0.6, "share_on_the_guest": 0.34}, "atoms_within_3.6_Å_of_the_guest_xyz": "H 1.57 -0.37 -0.71; Si 0.86 0.50 2.43; Si -0.34 1.74 -1.96; H -1.26 -2.38 -0.61; H 1.93 -1.66 1.49; N -0.94 0.46 -3.04; H 1.10 -2.98 -0.52; N -3.25 -0.74 0.28; N 0.62 -0.98 3.25; Si -2.64 -2.30 -0.17"}}}, "0": {"mean_from_its_crystal_eV": {"r²SCAN": 2.24, "r²SCAN+rVV10": 1.97, "PBEsol": 2.18}, "mean_from_the_free_atom_eV": {"r²SCAN": -0.04, "r²SCAN+rVV10": -0.57, "PBEsol": -0.73, "HSE06": 0.16, "DD-PBE0": 0.14}, "r²SCAN_lowest_sites": {"cell 1": {"from_its_crystal_eV": 1.98, "film's_bonds_changed": {"broken": {"Si–H": 1}}, "neighbours_Å": "H 1.81, Si 2.68", "cell's_moment_μB": 1.0, "guest's_Hirshfeld_moment_μB": 0.72, "highest_filled_level": {"over_the_film's_valence_edge_eV": 0.58, "share_on_the_guest": 0.54}, "lowest_empty_level": {"over_the_film's_valence_edge_eV": 1.98, "share_on_the_guest": 0.53}, "atoms_within_3.6_Å_of_the_guest_xyz": "H 0.35 1.77 -0.05; H -0.48 -2.48 0.53; Si 0.37 0.38 2.62; H 0.42 0.87 -2.81; N -2.83 1.04 -1.29; N 2.04 -0.12 2.77"}, "cell 2": {"from_its_crystal_eV": 2.49, "film's_bonds_changed": {"broken": {"Si–H": 1}}, "neighbours_Å": "H 1.82, Si 2.67", "cell's_moment_μB": 1.0, "guest's_Hirshfeld_moment_μB": 0.59, "atoms_within_3.6_Å_of_the_guest_xyz": "H 1.32 1.12 0.54; H 1.66 0.92 -1.52; H -2.12 -1.07 0.90; Si 1.15 -1.47 1.91; H 0.58 -2.70 -0.94; H -1.60 1.82 1.63; N -0.75 1.88 2.17; H 0.96 3.06 -0.17; H 3.28 0.06 -0.46; N 2.79 -0.82 1.96; Si 2.09 0.49 -2.84; N -2.57 -0.70 -2.39"}}}, "+1": {"mean_from_its_crystal_eV": {"r²SCAN": 2.12, "r²SCAN+rVV10": 1.85, "PBEsol": 1.95}, "mean_from_the_free_atom_eV": {"r²SCAN": -0.16, "r²SCAN+rVV10": -0.69, "PBEsol": -0.95, "HSE06": -0.06, "DD-PBE0": -0.08}, "r²SCAN_lowest_sites": {"cell 1": {"from_its_crystal_eV": 1.67, "charge_correction_in_that_eV": 0.16, "film's_bonds_changed": {"broken": {"Si–Si": 1, "Si–H": 1}}, "neighbours_Å": "H 1.79, Si 2.63, Si 2.69", "cell's_moment_μB": 0, "atoms_within_3.6_Å_of_the_guest_xyz": "H -0.65 -0.91 1.40; Si 2.46 -0.57 0.75; Si 0.27 1.99 1.79; H -2.81 -0.60 0.07; H -2.57 0.78 1.19; H 1.21 2.19 -1.84; N -3.01 -1.54 -0.26; N 3.35 0.72 -0.09; N -1.17 -2.28 -2.32; N 2.29 -0.72 2.57; N -1.21 2.94 1.67"}, "cell 2": {"from_its_crystal_eV": 2.56, "charge_correction_in_that_eV": 0.21, "film's_bonds_changed": {"broken": {"Si–H": 1}}, "neighbours_Å": "H 1.81, H 2.30, N 2.41, Si 2.76", "cell's_moment_μB": 0, "lowest_empty_level": {"over_the_film's_valence_edge_eV": 1.57, "share_on_the_guest": 0.28}, "atoms_within_3.6_Å_of_the_guest_xyz": "H 1.50 0.91 0.42; H 1.44 0.34 -1.76; N -0.79 1.35 1.84; H -2.11 -1.47 0.63; H -1.75 1.49 1.50; Si 1.13 -1.86 1.69; H 1.04 2.88 -0.34; H 3.20 -0.35 -0.65; H 0.51 -3.06 -1.19; N 0.24 3.32 0.09; Si -0.03 2.99 1.72; N 2.77 -1.25 1.75; Si -0.88 0.60 3.42"}}}, "+3": {"mean_from_its_crystal_eV": {"r²SCAN": 5.67, "r²SCAN+rVV10": 5.36, "PBEsol": 5.04}, "mean_from_the_free_atom_eV": {"r²SCAN": 3.39, "r²SCAN+rVV10": 2.82, "PBEsol": 2.14, "HSE06": 3.35, "DD-PBE0": 3.35}, "r²SCAN_lowest_sites": {"cell 1": {"from_its_crystal_eV": 5.64, "charge_correction_in_that_eV": 1.84, "film's_bonds_changed": {"broken": {"Si–Si": 1}}, "neighbours_Å": "H 2.21, N 2.54, N 2.59, Si 2.68", "cell's_moment_μB": 0, "lowest_empty_level": {"over_the_film's_valence_edge_eV": -0.2, "share_on_the_guest": 0.41}, "atoms_within_3.6_Å_of_the_guest_xyz": "H -1.80 1.27 0.22; N 0.31 -2.52 0.08; H 0.48 1.27 -2.17; N -1.92 -1.51 -0.88; Si 1.61 0.03 2.14; H -0.84 1.47 2.44; N 0.27 -1.54 -2.54; N 2.40 1.36 1.22; Si -1.41 -2.87 0.16; N 2.49 -1.37 1.53; Si -1.45 -1.32 -2.60; Si 0.97 -2.83 -1.56; Si 1.47 -2.78 1.44; N -1.81 0.34 -2.94; Si -2.21 2.78 0.09"}, "cell 2": {"from_its_crystal_eV": 5.7, "charge_correction_in_that_eV": 1.65, "film's_bonds_changed": {"broken": {"Si–Si": 2}, "made": {"Si–N": 2}}, "neighbours_Å": "N 2.41, Si 2.65", "cell's_moment_μB": 0, "atoms_within_3.6_Å_of_the_guest_xyz": "N -1.22 -0.80 -1.92; H 1.78 -1.19 1.22; Si -0.69 -2.41 0.89; H -0.28 1.80 2.11; Si -2.80 -0.27 -1.23; H 2.85 0.73 -0.94; N 0.63 1.77 2.56; H 1.82 -2.62 -0.53; H -0.18 2.88 -1.69; N -0.76 -3.30 -0.63; Si -1.19 -2.52 -2.09; H 0.49 -3.17 1.50; Si -3.10 1.79 -0.09; N -2.86 1.46 1.60; Si -0.91 -0.03 -3.48"}}}, "+4": {"mean_from_its_crystal_eV": {"r²SCAN": 7.68, "r²SCAN+rVV10": 7.36, "PBEsol": 7.0}, "mean_from_the_free_atom_eV": {"r²SCAN": 5.4, "r²SCAN+rVV10": 4.81, "PBEsol": 4.1, "HSE06": 5.37, "DD-PBE0": 5.38}, "r²SCAN_lowest_sites": {"cell 1": {"from_its_crystal_eV": 7.61, "charge_correction_in_that_eV": 2.76, "film's_bonds_changed": {"broken": {"Si–Si": 1}}, "neighbours_Å": "H 2.23, N 2.52, N 2.60, Si 2.67", "cell's_moment_μB": 1.0, "atoms_within_3.6_Å_of_the_guest_xyz": "H -1.81 1.27 0.22; N 0.31 -2.50 0.08; H 0.44 1.28 -2.16; N -1.93 -1.51 -0.88; Si 1.60 0.05 2.14; H -0.83 1.48 2.42; N 0.26 -1.55 -2.54; N 2.39 1.38 1.22; Si -1.41 -2.87 0.17; N 2.49 -1.35 1.53; Si -1.46 -1.33 -2.60; Si 0.96 -2.83 -1.56; Si 1.46 -2.77 1.44; N -1.82 0.33 -2.96; Si -2.20 2.79 0.08"}, "cell 2": {"from_its_crystal_eV": 7.74, "charge_correction_in_that_eV": 3.08, "film's_bonds_changed": {"broken": {"Si–Si": 2}, "made": {"Si–N": 2}}, "neighbours_Å": "H 2.37, N 2.46, Si 2.73", "cell's_moment_μB": 1.0, "guest's_Hirshfeld_moment_μB": 0.6, "lowest_empty_level": {"over_the_film's_valence_edge_eV": -0.94, "share_on_the_guest": 0.37}, "atoms_within_3.6_Å_of_the_guest_xyz": "H 1.72 -1.19 1.11; N -1.26 -0.81 -1.96; Si -0.76 -2.48 0.86; H -0.42 1.83 2.10; H 2.75 0.68 -1.03; N 0.53 1.72 2.46; Si -2.87 -0.31 -1.31; H 1.76 -2.65 -0.61; H -0.29 2.89 -1.78; N -0.81 -3.30 -0.68; H 0.43 -3.21 1.44; Si -1.25 -2.54 -2.15; N -2.90 1.40 1.52"}}}}, "charges_with_no_value": {"+2": "In r²SCAN a hole lies in the film, or in a new bond between its anions, in most or all of the cells."}, "notes_on_the_results": {"doubts": ["At charge +4 in cell 1, in r²SCAN, r²SCAN+rVV10, PBEsol, HSE06 and DD-PBE0, a hole lies in the film, or in a new bond between its anions."]}, "run_times": ["the guest's starting places, by geometry alone, 2 runs: 11 to 12 s each on 4 vCPUs (AMD EPYC 9755).", "relaxations with a learned potential, and not DFT, 24 runs (125 atoms): 3 to 26 s each on one shared H100.", "relaxations at each charge, in r²SCAN at the searches' cutoff, in our DFT code, 2 runs (125 atoms): 156 to 161 s each on one H100.", "single points in r²SCAN, then r²SCAN+rVV10, then PBEsol, with the search for lower states, in our DFT code, 12 runs (124 to 125 atoms): 68 to 370 s each on 8 vCPUs (AMD EPYC, AMD EPYC 9755, Intel Xeon).", "single points in HSE06, then DD-PBE0, with the search for lower states, in our DFT code, 2 runs (124 atoms): 13 to 14 s each on one H200.", "single points in HSE06, then DD-PBE0, with the search for lower states, in our DFT code, 10 runs (125 atoms): 21 to 36 s each on one H100.", "relaxations of the film with the guest taken out, in r²SCAN at the searches' cutoff, in our DFT code, 2 runs (124 atoms): 344 to 718 s each on 4 vCPUs (AMD EPYC 9755).", "single points in r²SCAN, with the search for lower states, in our DFT code, 2 runs (124 atoms): 86 to 214 s each on 8 vCPUs (AMD EPYC 9755).", "the free atom in r²SCAN, in our DFT code (1 atoms): 50 s on 8 vCPUs (AMD EPYC).", "the free atom in r²SCAN+rVV10, in our DFT code (1 atoms): 84 s on 8 vCPUs (AMD EPYC).", "the free atom in PBEsol, in our DFT code (1 atoms): 26 s on 8 vCPUs (AMD EPYC).", "the free atom in HSE06, in our DFT code (1 atoms): 40 s on 8 vCPUs (AMD EPYC).", "the free atom in DD-PBE0, in our DFT code (1 atoms): 40 s on 8 vCPUs (Intel Xeon).", "the guest's own crystal, relaxed in r²SCAN, in our DFT code (2 atoms): 26 s on 8 vCPUs (AMD EPYC).", "the guest's own crystal, relaxed in r²SCAN+rVV10, in our DFT code (2 atoms): 35 s on 8 vCPUs (AMD EPYC).", "the guest's own crystal, relaxed in PBEsol, in our DFT code (2 atoms): 16 s on 8 vCPUs (AMD EPYC)."]}